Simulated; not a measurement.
{"formula": "FrB3H8", "space_group": "Cmcm", "property": "refractive index and optical absorption", "method": {"name": "r²SCAN+rVV10 by independent particles, moved to HSE06's gap, without excitons, local fields, phonons or spin–orbit coupling", "program": "dft", "known_error": "In our tests on 54 crystals with direct gaps over 1.2 eV, it missed the refractive index measured below the gap by 3% on average, while Abbe numbers were about a quarter too high, and absorption near the edge was often only half the measured."}, "notes": ["The onsets share the error of HSE06's gap. In our tests on 19 crystals other than halides to which it gave over 6 eV, HSE06 missed the measured gap, mostly an edge of absorption, by 0.65 eV on average, and was usually too narrow.", "Coordinates of k are in the reciprocal axes of the conventional cell.", "The remaining notes are on the crystal's structure and ground state.", "The crystal's relaxation began in space group Ama2 with 24 atoms in the primitive cell, and ended within 0.03 Å of the higher symmetry of space group Cmcm.", "Nearly all the compounds of Fr from which the hull is built are copies of like elements' compounds, so a missing competing phase is likelier than usual.", "The gap in r²SCAN+rVV10 is typically 20 to 30% too narrow, by our tests."], "caution": "The crystal's structure or ground state is in some doubt; see the notes after the results.", "values": {"refractive_index_at_long_wavelengths": 1.65, "electronic_permittivity": 2.72, "refractive_index_at_589_nm": 1.67, "refractive_index_at_589_nm_by_polarisation": {"along a": 1.63, "along b": 1.67, "along c": 1.7}, "birefringence_at_long_wavelengths": 0.065, "birefringence_at_589_nm": 0.07, "abbe_number": 50, "onset_of_direct_absorption_at_1_per_μm_eV": 7.38, "onset_above_band_gap_eV": 0.27, "onset_of_direct_absorption_at_10_per_μm_eV": 7.46, "direct_absorption_at_589_nm_per_μm": 0, "efficiency_of_an_ideal_solar_cell_0.5_μm_thick_by_direct_absorption_percent": 0.0}, "structure": {"cell": {"a": 7.358, "b": 8.616, "c": 8.832}, "sites": [["Fr", "4c", 0, 0.1745, 0.25], ["B", "4c", 0, 0.5964, 0.25], ["B", "8f", 0, 0.2264, 0.6479], ["H", "8f", 0, 0.3597, 0.5883], ["H", "8g", 0.1368, 0.5201, 0.25], ["H", "16h", 0.1389, 0.1684, 0.6016]], "relaxed_in": "r²SCAN+rVV10", "starting_structure": "a guess, made by putting other elements into another crystal's structure, with its cell estimated from like compounds, by learned potentials and a fit to DFT's volumes"}, "ground_state": {"method": "r²SCAN+rVV10", "program": "dft", "energy_above_hull_meV_per_atom": 33, "magnetic_order": "none"}, "notes_on_the_results": {"notes": ["Every transition is moved up by 0.93 eV, which makes the least direct gap 7.25 eV, as in HSE06. The band gap in HSE06 is 7.11 eV, and without phonons nothing is absorbed between the two.", "The transition across r²SCAN+rVV10's least direct gap, at the zone-boundary point k = (0, 1, 0), is forbidden or nearly so: its Kane energy 2|p|²/m is under 0.01 eV. The first transition at that point whose mean Kane energy is 1 eV or more lies 0.34 eV higher.", "The polarisations' onsets lie close together: their spread, from where one reaches 1 per μm to where all do, is 0.05 eV.", "Up to 14 eV, the mean ε₂, smoothed by 0.1 eV, has peaks of 5.5 at 9.3 eV and 3.3 at 13.3 eV.", "The remaining notes are on the crystal's structure and ground state.", "The crystal's strongest bonds, judged by their lengths, formed layers before its relaxation, and now form a three-dimensional network."]}, "run_times": {"this_property": ["HSE06 single point with band energies (24 atoms, 32 k-points, bands at 2 k-points): 18 s on 16 vCPUs (Intel Xeon).", "r²SCAN+rVV10 single point with independent-particle optics, 2 runs (24 atoms, 72 k-points): 41 s (1 k-point for the optics, 46 empty bands) and 5.5 min (69 empty bands, k·p interpolation between the k-points) on 4 vCPUs (Intel Xeon).", "Together these used 30 vCPU-minutes."]}}